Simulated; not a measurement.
{"title": "Diffusion of Sc through Mo₃Si, by Mo vacancies", "series": ["Guests in Mo₃Si, on the Mo site", "Sc in silicides, on a metal's site"], "method": "Plane-wave PAW DFT in our DFT code, in a neutral periodic cell of the ideal crystal, of fixed size, at 0 K, with no zero-point energy or spin–orbit coupling. The learned potential PET-MAD-S 1.6 proposed starting structures, and gives none of the values. r²SCAN relaxed them with quicker settings: a 2×2×2 k-mesh, a smearing of 0.2 eV, coarser grids, larger cores for a host's late metals, and plane waves that fade out around 390 eV. r²SCAN's energies are single points at those structures, on a 5×5×5 mesh (interpolated from a coarser one) with that cutoff at 450 eV and a search for lower electronic and magnetic states, and are extrapolated from a smearing of 0.1 eV to none. PBEsol, RPBE and optB86b-vdW gave single points on the coarse mesh, with spin only where r²SCAN has moments and with those structures stretched to each one's own lattice, and take r²SCAN's correction for the mesh. As a second code, VASP repeated r²SCAN's single points on the coarse mesh, at 600 eV and with its own PAW datasets, and takes the same correction. It's left out where its run seems to have lost the guest's moment, or didn't converge.", "search": "The potential found 7 forms and tried 52 paths between them. r²SCAN then made 10 relaxations, screened the saddles that could matter by single points, and made 11 climbing-image elastic bands, from bent starts. No saddle's vibrations were calculated. The search allows one vacancy, within 4.6 Å of the guest, and at most one host atom on a wrong site, so it leaves out clusters of vacancies. This is diffusion through the perfect lattice, while in a real film grain boundaries are often much faster.", "definitions": "The migration barrier is the highest saddle of the lowest path found on which the guest can travel without end, over the defect's lowest form. The pair has to travel as a whole, so the vacancy must also get round the guest, or leave it and come back. A binding energy is positive where the two attract. The activation energies are the highest saddle over the lone guest on its site, with and without the cost of making the vacancy, and hold at low temperature while few guests are paired. But where a vacancy costs less than the binding energy, most guests on these sites are paired in equilibrium, so the one with equilibrium vacancies counts from the pair, and equals the migration barrier. Clusters aren't allowed for. A guest that prefers another sort of site has to pay that difference too. A removed host atom goes to a reservoir at either of two limits. Each is where the host meets that pure element (body-centred cubic Mo; diamond-cubic Si) or, if that comes first, where the other element's vacancies cost nothing. Each method has its own limits, which are named as in r²SCAN. These are outer bounds, which ignore antisites, the host's other compounds and any that the guest would form. A relaxation volume is by how much the defect would swell a free crystal, and directions are on the conventional cell's three axes.", "known_errors": "Against measurements, the main method's activation energies with equilibrium vacancies, taken at a pure element's chemical potential or midway between the two and not at these records' narrower limits, were 51% off on average (2.25 eV, and at worst 101% too high, for Mo in MoSi₂) for 10 cases in TiC, ZrC, NbC, NiAl, MoSi₂, TiSi₂, CoSi₂ and TiN, and 9 were too high. That misses our mark for the values. The other functionals erred alike. The cell's size and the search's limits explain a part. The rest, which wasn't tested, is probably that real samples are off stoichiometry, and diffuse by clusters of defects or along boundaries. So diffusion in a real film may be many decades faster. The barrier wasn't checked apart from the other terms. In tests, a final mesh 1.6 times as dense moved 9 barriers by 0.01 eV on average (0.4% of their size, and 0.03 eV at most), and 21 vacancies' formation energies by 0.03 eV on average (1.4% of their size, and 0.13 eV at most). Cells of twice the size moved 14 barriers by 0.09 eV on average (3.0% of their size, and 0.39 eV at most), and 12 vacancies' formation energies by 0.07 eV on average (2.3% of their size, and 0.29 eV at most). VASP in our DFT code's place moved 7 barriers by 0.01 eV on average (0.3% of their size, and 0.02 eV at most), and 4 vacancies' formation energies by 0.01 eV on average (0.3% of their size, and 0.02 eV at most). The search can miss a lower path or form. Of 53 routes that a test searched again, twice as hard and with other potentials, 4 ended with a saddle or a resting form over 0.1 eV lower, and 2 with one that much higher, by up to 23% of the barrier. Binding energies are less sure in proportion. The denser mesh moved 7 of them by 0.03 eV on average (9% of their size, and 0.06 eV at most), and the larger cells moved 10 by 0.04 eV (10%, and 0.14 eV at most).", "host": {"name": "Mo₃Si", "structure": "Cr₃Si type (A15)", "space_group": "Pm-3n (223)", "r²SCAN lattice constants, Å": [4.884, 4.884, 4.884], "r²SCAN bulk modulus, GPa": 264, "supercell": "128 sites, at least 13.81 Å from their images", "formation energy, eV per atom": {"r²SCAN": -0.33, "PBEsol": -0.37, "RPBE": -0.31, "optB86b-vdW": -0.31, "r²SCAN in VASP": -0.33}, "r²SCAN mean Bader charges, e": {"Mo": 0.21, "Si": -0.62}, "r²SCAN chemical potentials, in eV from the pure elements'": {"Mo-rich": {"Mo": 0.0, "Si": -1.32}, "Si-rich": {"Mo": -0.44, "Si": 0.0}}}, "values": {"migration barrier, eV": {"r²SCAN": 3.66, "PBEsol": 3.56, "RPBE": 3.37, "optB86b-vdW": 3.37, "r²SCAN in VASP": 3.65}, "vacancy's formation energy, eV": {"against pure Mo": {"r²SCAN": 2.22, "PBEsol": 2.33, "RPBE": 2.03, "optB86b-vdW": 2.16, "r²SCAN in VASP": 2.21}, "Mo-rich": {"r²SCAN": 2.22, "PBEsol": 2.33, "RPBE": 2.03, "optB86b-vdW": 2.16, "r²SCAN in VASP": 2.21}, "Si-rich": {"r²SCAN": 1.78, "PBEsol": 1.83, "RPBE": 1.62, "optB86b-vdW": 1.75, "r²SCAN in VASP": 1.77}}, "activation energy with equilibrium vacancies, eV": {"Mo-rich": {"r²SCAN": 5.35, "PBEsol": 5.4, "RPBE": 4.85, "optB86b-vdW": 5.08, "r²SCAN in VASP": 5.34}, "Si-rich": {"r²SCAN": 4.91, "PBEsol": 4.9, "RPBE": 4.44, "optB86b-vdW": 4.67, "r²SCAN in VASP": 4.9}}, "binding energy of the lowest pair, eV": {"r²SCAN": 0.53, "PBEsol": 0.49, "RPBE": 0.55, "optB86b-vdW": 0.46, "r²SCAN in VASP": 0.52}, "activation energy at a fixed concentration of vacancies, eV": {"r²SCAN": 3.13, "PBEsol": 3.07, "RPBE": 2.82, "optB86b-vdW": 2.92, "r²SCAN in VASP": 3.13}, "r²SCAN binding energy of a pair 4.57 Å apart, partly with the quicker settings, eV": -0.06, "the path's highest hop that moves the guest": {"in which": "the guest moves 2.88 Å", "its top over the lowest pair, eV": {"r²SCAN": 3.05, "PBEsol": 2.97, "RPBE": 2.83, "optB86b-vdW": 2.87, "r²SCAN in VASP": 3.05}}, "directions": "That barrier is for travel in all three dimensions.", "agreement": "r²SCAN, PBEsol, RPBE and optB86b-vdW put the migration barrier from 3.37 to 3.66 eV, a spread of 8% of r²SCAN's value."}, "rates": {"about": "Each is log₁₀ of a rate in s⁻¹, as ν exp(−E/kT) with that functional's energy. ν is 4.1 THz, the frequency in a sine-shaped well of the limiting hop's r²SCAN height, length and mass. That leaves out the entropy and the number of equivalent hops, which can add two or more decades, and an error of 0.1 eV is 0.75 decades at 400 °C.", "one pair's passages over the highest saddle": {"100 °C": {"r²SCAN": -36.8, "PBEsol": -35.5, "RPBE": -33.0, "optB86b-vdW": -33.0}, "400 °C": {"r²SCAN": -14.8, "PBEsol": -14.0, "RPBE": -12.6, "optB86b-vdW": -12.6}, "800 °C": {"r²SCAN": -4.6, "PBEsol": -4.1, "RPBE": -3.2, "optB86b-vdW": -3.2}}}, "the lowest form, in r²SCAN": {"form": "The guest is on a site of Mo, 0.41 Å from its centre. Empty site: Mo (2.0 Å from the guest).", "guest's nearest atoms' distances, Å": {"Si": [2.68, 2.68, 2.89, 2.89], "Mo": [2.76, 2.93, 2.93, 2.93, 2.93, 3.16, 3.16, 3.16, 3.16]}, "guest's Bader charge, e": 1.46, "guest's Bader volume, Å³": 10.5, "guest's moment, μB": 0.0, "relaxation volume, Å³": -1.7, "atoms around the guest (x y z from it, Å)": "Si -0.84 0.00 -2.54; Si -0.84 0.00 2.54; Mo 2.76 0.00 0.00; Si 1.59 2.41 0.00; Si 1.59 -2.41 0.00; Mo -0.81 2.53 -1.23; Mo -0.81 -2.53 -1.23; Mo -0.81 2.53 1.23; Mo -0.81 -2.53 1.23; Mo 1.60 1.23 -2.44; Mo 1.60 -1.23 -2.44; Mo 1.60 1.23 2.44; Mo 1.60 -1.23 2.44"}, "the highest saddle, in r²SCAN": {"on a hop in which": "an atom of Mo moves 3.02 Å", "that atom's nearest atoms' distances, Å": {"Si": [2.44, 2.44], "Mo": [2.46, 2.46, 2.54, 2.99, 3.06]}, "guest's nearest atoms' distances, Å": {"Mo": [2.48, 2.5, 2.94, 2.99, 3.03, 3.05, 3.06, 3.09, 3.1], "Si": [2.7, 2.72, 2.75, 2.8]}, "guest's Bader charge, e": 1.32, "guest's Bader volume, Å³": 9.6, "guest's moment, μB": 0.0, "relaxation volume, Å³": 1.6, "atoms around the guest (x y z from it, Å)": "Mo 2.48 -0.06 -0.12; Mo -2.49 -0.06 -0.10; Si -1.39 -0.27 2.30; Si 1.24 2.42 -0.10; Si 1.21 -2.47 -0.07; Si -1.23 -0.05 -2.51; Mo 1.22 -1.13 2.43; Mo -1.25 2.40 -1.25; Mo -1.34 2.41 1.26; Mo 1.22 1.16 -2.54; Mo -1.26 -2.55 1.12; Mo 1.21 -1.28 -2.54; Mo -1.24 -2.52 -1.32"}, "path": {"about": "Energies here are r²SCAN's with the quicker settings, over form A, which is the lowest with the final ones. These hops can be repeated without end, and each round advances the guest by 2.44 Å along [1 0 0] on average.", "forms": {"A": {"energy, eV": 0.0, "form": "The guest is on a site of Mo, 0.41 Å from its centre. Empty site: Mo (2.0 Å from the guest)."}, "B": {"energy, eV": 0.58, "form": "The guest is on a site of Mo, 0.03 Å from its centre. Empty site: Mo (4.5 Å from the guest)."}, "C": {"energy, eV": 0.76, "form": "The guest is on a site of Mo, 0.06 Å from its centre. Empty site: Mo (2.9 Å from the guest)."}}, "hops": [{"from": "B", "to": "C", "in which": "an atom of Mo moves 3.02 Å", "top, eV": 3.66}, {"from": "C", "to": "C", "in which": "the guest moves 2.88 Å", "top, eV": 3.07}, {"from": "C", "to": "C", "in which": "an atom of Mo moves 2.2 Å", "top, eV": 2.24}, {"from": "C", "to": "C", "in which": "the guest moves 2.88 Å", "top, eV": 3.07}, {"from": "C", "to": "B", "in which": "an atom of Mo moves 2.06 Å", "top, eV": 2.01}]}, "run_times": ["r²SCAN relaxation of the perfect supercell, in our DFT code (128 atoms): 153 s on 16 vCPUs (Intel Xeon).", "r²SCAN single points at the full cutoff, on the fine mesh with a search for lower electronic states, and on the coarse mesh, in our DFT code, 7 runs (127 to 128 atoms): 41 to 58 s each on one H100.", "single points in PBEsol, RPBE, optB86b-vdW, in our DFT code, 4 runs (127 to 128 atoms): 12 to 28 s each on one H100.", "relaxations of a reference crystal or molecule in each functional, in our DFT code, 8 runs (1 to 8 atoms): 5 to 21 s each on 8 vCPUs (AMD EPYC).", "a search for forms and paths with the learned potential PET-MAD-S 1.6, which only proposes structures (127 atoms): 1,012 s on 8 vCPUs (AMD EPYC).", "a stretch of the search for the lowest path, which is many r²SCAN relaxations and elastic bands, in our DFT code (127 atoms): 380 s on one H100.", "a search for single sites' forms with the learned potential PET-MAD-S 1.6, which only proposes structures, 2 runs (127 to 128 atoms): 100 to 691 s each on 4 vCPUs (AMD EPYC).", "r²SCAN relaxations of one site, in our DFT code, 2 runs (127 to 128 atoms): 131 to 165 s each on 8 vCPUs (AMD EPYC, AMD EPYC 9755)."]}